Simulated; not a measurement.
{"formula": "Na2Y(CO3)2(OH)", "space_group": "C2/c", "property": "Bader charges", "method": {"name": "r²SCAN+rVV10, with Bader's analysis of the density", "program": "our DFT code", "known_error": "In our tests on over 100 crystals, our DFT code's and VASP's mean charges of an element differed by 0.01 e in the median, and by about 0.3 e at most, in perchlorates, where our DFT code's match a calculation with all the electrons."}, "notes": ["A Bader charge is not an oxidation state: in a salt it's usually smaller, and in an alloy it also counts how the atoms share the space.", "Our own script averages the atoms' charges, and gives any maximum of the density on a bond between two like atoms of a non-metal or metalloid to those atoms.", "The remaining notes are on the crystal's structure and ground state.", "The gap in r²SCAN+rVV10 is typically 20 to 30% too narrow, by our tests."], "structure": {"cell": {"a": 17.3, "b": 6.081, "c": 11.176, "beta": 95.74}, "sites": [["Na", "8f", 0.11, 0.1043, 0.381], ["Na", "8f", 0.2345, 0.0907, 0.1422], ["Y", "8f", 0.0619, 0.3407, 0.6311], ["H", "8f", 0.1014, 0.3347, 0.8817], ["C", "8f", 0.0659, 0.2042, 0.1163], ["C", "8f", 0.2104, 0.4269, 0.5781], ["O", "8f", 0.0057, 0.313, 0.0689], ["O", "8f", 0.0625, 0.2605, 0.8274], ["O", "8f", 0.0819, 0.0135, 0.0798], ["O", "8f", 0.1092, 0.3005, 0.2002], ["O", "8f", 0.152, 0.4339, 0.4937], ["O", "8f", 0.2004, 0.3075, 0.6716], ["O", "8f", 0.2285, 0.0361, 0.9311]], "relaxed_in": "r²SCAN+rVV10", "starting_structure": "a calculated one from the Materials Project"}, "values": {"mean_charges_e": {"Na": 0.9, "Y": 2.29, "H": 0.6, "C": 2.34, "O": -1.34}, "mean_basin_volumes_Å3": {"Na": 8.7, "Y": 11.9, "H": 2.2, "C": 3.2, "O": 15.5}}, "ground_state": {"method": "r²SCAN+rVV10", "program": "our DFT code", "energy_above_hull_meV_per_atom": 6, "magnetic_order": "none"}, "run_times": {"this_property": ["Our DFT code, r²SCAN+rVV10 single point with Bader charges (52 atoms, 72 k-points): 35 s on 16 vCPUs (AMD EPYC)."]}}